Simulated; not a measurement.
{"formula": "TaNiRu", "space_group": "Cm", "property": "relaxed structure and formation energy", "method": {"name": "r²SCAN", "program": "dft", "known_error": "On alloys and other crystals with few anions or none in our tests, it missed measured formation enthalpies by 0.05 eV per atom and volumes by 1.5% on average. Its competing phases and elements may have used any of our builds. Put on one zero, their energies agreed within 0.13 meV per atom in nine of ten, but about one magnetic run in fifty ended in another state."}, "notes": ["A learned potential took the relaxation's first steps, and DFT finished it. No distortion of lower symmetry was looked for, except any that an order of spins or orbitals brings, so the crystal may be unstable against one.", "The values with spin–orbit coupling rest on a further run, with no atom moved. All the others leave it out.", "The hull is built from a list of measured and predicted phases of these elements, in the same method. Most of those were relaxed by a learned potential and then loosely by DFT, which in a few left the potential's cell as it was.", "In our tests the cohesive energies of 22 transition metals missed by 0.4 eV per atom on average, and a compound carries its elements' errors in proportion.", "The states at the Fermi level are averaged over about 0.1 eV.", "A label such as Ta1 counts that element's sites, in the structure's order.", "The formation energy is relative to bcc Ta, ferromagnetic fcc Ni and hcp Ru.", "Our list of phases has no other structure of this formula, so none was compared."], "values": {"formation_energy_eV_per_atom": -0.304, "energy_above_hull_meV_per_atom": 73, "cohesive_energy_eV_per_atom": 6.61, "band_gap_eV": 0.0, "states_at_fermi_level_per_eV_per_atom": 0.62, "unenhanced_sommerfeld_coefficient_mJ_per_K2_per_mol_of_atoms": 1.47, "density_g_per_cm3": 13.5, "volume_Å3_per_atom": 13.97, "magnetic_order": "none", "formation_energy_with_spin_orbit_eV_per_atom": -0.31, "band_gap_with_spin_orbit_eV": 0.0, "states_at_fermi_level_with_spin_orbit_per_eV_per_atom": 0.63, "dimensions_of_bonding": 3, "is_polar": true, "nearest_neighbours_Å": {"Ni–Ni": 2.52, "Ta–Ni": 2.54, "Ni–Ru": 2.57}, "neighbours": {"Ta1": "5 Ni (1 at 2.54, 2 at 2.62 and 2 at 2.65 Å), 5 Ru at 2.61 to 2.74 Å and 2 Ta at 3.16 Å", "Ta2": "4 Ni (1 at 2.58, 1 at 2.71 and 2 at 2.73 Å), 6 Ru at 2.58 to 2.92 Å and 2 Ta at 3.16 Å", "Ni1": "3 Ni (1 at 2.52 and 2 at 2.75 Å), 5 Ta at 2.54 to 2.71 Å and 4 Ru (2 at 2.78 and 2 at 2.85 Å) [cuboctahedron]", "Ni2": "3 Ni (1 at 2.52 and 2 at 2.75 Å), 5 Ru at 2.57 to 2.78 Å and 4 Ta (2 at 2.65 and 2 at 2.73 Å) [cuboctahedron]", "Ru1": "4 Ni (1 at 2.57, 1 at 2.71 and 2 at 2.78 Å), 6 Ta at 2.63 to 2.92 Å and 2 Ru at 2.90 Å", "Ru2": "5 Ni (1 at 2.58, 2 at 2.78 and 2 at 2.85 Å), 5 Ta at 2.58 to 2.69 Å and 2 Ru at 2.90 Å"}, "lowest_mixture_of_other_formulas": [{"formula": "TaNi3", "space_group": "I4/mmm", "share_of_atoms": 0.444, "formation_energy_eV_per_atom": -0.341, "structure_is_from": "the Materials Project"}, {"formula": "Ta3Ru5", "space_group": "Pbam", "share_of_atoms": 0.444, "formation_energy_eV_per_atom": -0.401, "structure_is_by_analogy": true}, {"formula": "TaRu", "space_group": "P2/m", "share_of_atoms": 0.111, "formation_energy_eV_per_atom": -0.429, "structure_is_from": "our own calculations"}], "energy_above_that_mixture_meV_per_atom": 73}, "structure": {"cell": {"a": 8.013, "b": 4.044, "c": 5.274, "beta": 101.28}, "sites": [["Ta", "2a", 0, 0, 0], ["Ta", "2a", 0.2913, 0, 0.5982], ["Ni", "2a", 0.3233, 0, 0.1201], ["Ni", "2a", 0.6399, 0, 0.2889], ["Ru", "2a", 0.6564, 0, 0.8071], ["Ru", "2a", 0.9624, 0, 0.4811]], "relaxed_in": "r²SCAN", "before_relaxation": {"source": "a calculated one from the Alexandria database", "space_group": "Cm", "cell": {"a": 8.152, "b": 4.046, "c": 5.334, "beta": 102.05}, "sites": [["Ta", "2a", 0, 0, 0], ["Ta", "2a", 0.2914, 0, 0.6008], ["Ni", "2a", 0.3232, 0, 0.1237], ["Ni", "2a", 0.6408, 0, 0.2917], ["Ru", "2a", 0.6565, 0, 0.8086], ["Ru", "2a", 0.9638, 0, 0.4803]]}}, "notes_on_the_results": {"notes": ["No lower state came from starting with parallel or opposed spins."]}, "run_times": {"relaxation_and_ground_state": ["The learned potential PET-OMat, first guess at the structure, which DFT may not use (6 atoms): 8 s on 4 vCPUs (Intel Xeon).", "r²SCAN single point, 7 runs (6 atoms): from 17 s (400 k-points, light settings) to 50 s (1,080 k-points) on 4 vCPUs (Intel Xeon), summing to 3.8 min.", "r²SCAN single point, 4 runs (12 atoms, 200 k-points, spin-polarised, light settings): 20 to 52 s each on 16 vCPUs (Intel Xeon), summing to 2.3 min.", "r²SCAN relaxation (6 atoms, 486 k-points, 6 steps): 21 s on 16 vCPUs (Intel Xeon).", "r²SCAN single point with band energies (6 atoms, 576 k-points, bands at 733 k-points): 55 s on 16 vCPUs (Intel Xeon).", "r²SCAN single point with density of states (6 atoms, 245 k-points, 1,960-point k-mesh for the density of states): 28 s on 16 vCPUs (Intel Xeon).", "r²SCAN+SOC single point with density of states (6 atoms, 245 k-points, 1,960-point k-mesh for the density of states): 60 s on 16 vCPUs (Intel Xeon).", "Together these used 96 vCPU-minutes."]}}